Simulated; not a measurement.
{"formula": "Sc6As2SeS3", "space_group": "C2/m", "property": "Bader charges", "method": {"name": "r²SCAN, with Bader's analysis of the density", "program": "our DFT code", "known_error": "In our tests on over 100 crystals, our DFT code's and VASP's mean charges of an element differed by 0.01 e in the median, and by about 0.3 e at most, in perchlorates, where our DFT code's match a calculation with all the electrons."}, "notes": ["Sites are numbered by element in the order of the structure's list, and are given only where an element's atoms differ by 0.05 e or more.", "A Bader charge is not an oxidation state: in a salt it's usually smaller, and in an alloy it also counts how the atoms share the space.", "Our own script averages the atoms' charges, and gives any maximum of the density on a bond between two like atoms of a non-metal or metalloid to those atoms.", "Electrons between the atoms, as in an electride, count as an atom's unless the density has a maximum there."], "values": {"mean_charges_e": {"Sc": 1.64, "As": -1.79, "Se": -1.44, "S": -1.61}, "charges_of_unlike_sites_e": {"S1": -1.65, "S2": -1.59}, "mean_basin_volumes_Å3": {"Sc": 11.0, "As": 28.9, "Se": 28.5, "S": 25.6}}, "structure": {"cell": {"a": 16.469, "b": 3.775, "c": 7.563, "beta": 103.26}, "sites": [["Sc", "4i", 0.166, 0, 0.5846], ["Sc", "4i", 0.172, 0, 0.085], ["Sc", "4i", 0.4996, 0, 0.2672], ["As", "4i", 0.3338, 0, 0.6681], ["Se", "2a", 0, 0, 0], ["S", "2c", 0, 0, 0.5], ["S", "4i", 0.335, 0, 0.1661]], "relaxed_in": "r²SCAN", "starting_structure": "a calculated one from the Alexandria database"}, "ground_state": {"method": "r²SCAN", "program": "our DFT code", "energy_above_hull_meV_per_atom": 18, "magnetic_order": "none"}, "run_times": {"this_property": ["Our DFT code, r²SCAN single point with Bader charges (12 atoms, 450 k-points): 16 s on 16 vCPUs (AMD EPYC)."]}}